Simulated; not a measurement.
{"formula": "CaAl2Si2O7(OH)2·H2O", "space_group": "Cmcm", "property": "relaxed structure and ground state", "method": {"name": "AM05", "program": "VASP 6.6.1", "in_general": "The crystal is relaxed with density functional theory in VASP, a plane-wave PAW code, using AM05, a GGA functional, with spin. DFT starts from a learned potential's guess (PET-MAD or PET-OMat) where that lies near the starting structure, and from the starting structure too where the guess goes far. A few collinear magnetic orders are tried wherever a moment survives, and the relaxation keeps the starting symmetry unless such an order lowers it. All this is at 0 K, for perfectly ordered crystals, without zero-point energy, spin–orbit coupling, a Hubbard U or long-range dispersion forces. VASP gives the energies, forces and stresses, and our own optimiser moves the atoms and the cell, with the stress corrected for the finite cutoff."}, "values": {"volume_Å3_per_atom": 8.95, "density_g_per_cm3": 3.07, "band_gap_eV": 5.31, "least_direct_gap_eV": 5.31, "magnetic_order": "none"}, "structure": {"cell": {"a": 5.843, "b": 8.858, "c": 13.14}, "sites": [["Ca", "4c", 0, 0.1638, 0.25], ["Al", "8d", 0.25, 0.25, 0], ["H", "8f", 0, 0.0336, 0.5645], ["H", "8f", 0, 0.1609, 0.6866], ["Si", "8f", 0, 0.4821, 0.6323], ["O", "4c", 0, 0.4495, 0.25], ["O", "4c", 0, 0.8992, 0.25], ["O", "8f", 0, 0.1429, 0.5533], ["O", "8f", 0, 0.3602, 0.0645], ["O", "16h", 0.2309, 0.382, 0.6153]], "relaxed_in": "AM05", "starting_structure": "a measured one from the Crystallography Open Database", "before_relaxation": {"space_group": "Cmcm", "cell": {"a": 5.85, "b": 8.79, "c": 13.122}, "sites": [["Ca", "4c", 0, 0.1667, 0.25], ["Al", "8d", 0.25, 0.25, 0], ["H", "8f", 0, 0.0383, 0.561], ["H", "8f", 0, 0.1623, 0.6886], ["Si", "8f", 0, 0.4807, 0.6328], ["O", "4c", 0, 0.4504, 0.25], ["O", "4c", 0, 0.8899, 0.25], ["O", "8f", 0, 0.1382, 0.5477], ["O", "8f", 0, 0.3629, 0.0648], ["O", "16h", 0.2273, 0.3785, 0.617]]}}, "measured": ["Measured at 295 K: a = 5.850 Å, b = 8.790 Å and c = 13.122 Å (Kolesov et al., European Journal of Mineralogy, 2007; COD 9010839). The relaxed volume is 0.8% larger. In the measured cell, the relaxed fractional coordinates put every atom within 0.09 Å of its measured place."], "notes_on_the_results": {"notes": ["Relaxed CaAl₂Si₂O₇(OH)₂·H₂O: space group Cmcm, 38 atoms in the primitive cell, 8.95 Å³ per atom, 3.07 g/cm³", "Neighbours: Ca has 8 O (6 at 2.34 to 2.53 and 2 at 2.99 Å) [2 more O at 3.48 Å]. Al has 6 O (2 at 1.88, 2 at 1.92 and 2 at 1.95 Å) [AlO₆ octahedron, angles 80 to 100°]. H1 has 1 O at 0.98 Å, and faces 2 O at 2.17 Å (O–H···O 131°). H2 has 1 O at 0.99 Å, and faces 1 O at 1.76 Å (O–H···O 142°). Si has 4 O (2 at 1.63 and 2 at 1.66 Å) [SiO₄ tetrahedron, angles 101 to 113°]. O1 has 2 Si at 1.66 Å (137° apart) and 1 Ca at 2.53 Å. O2 has 2 H at 0.99 Å (115° apart) and 1 Ca at 2.34 Å. O3 has 1 H at 0.98 Å and 2 Al at 1.88 Å (Al–O–Al 102°). O4 has 1 Si at 1.66 Å, 2 Al at 1.95 Å and 1 Ca at 2.99 Å. O5 has 1 Si at 1.63 Å, 1 Al at 1.92 Å (Si–O–Al 119°) and 1 Ca at 2.40 Å. The shortest Al–Al distance is 2.92 Å, Al–Si 3.06 Å, Si–Si 3.09 Å, Ca–Si 3.50 Å and Ca–Al 3.68 Å.", "Elemental O couldn't be calculated in AM05, so there is no formation energy.", "Magnetism: no moments survive from a start with parallel spins.", "Band gap (AM05): 5.31 eV, direct, at Γ."]}, "run_times": {"this_calculation": ["The learned potential PET-MAD, first guess at the structure, which DFT may not use (38 atoms): 12 s on 4 vCPUs (Intel Xeon).", "VASP, AM05 single point, 2 runs (38 atoms): 83 s (16 k-points, spin-polarised, light settings) and 2.8 min (64 k-points) on 32 vCPUs (AMD EPYC).", "The learned potential PET-OMat, finite-difference Hessian to precondition DFT's relaxation (38 atoms): 11 s on 4 vCPUs (Intel Xeon).", "VASP, AM05 relaxation (38 atoms, 16 k-points, 4 steps): 2.6 min on 32 vCPUs (AMD EPYC).", "VASP, AM05 single point with band energies (38 atoms, 32 k-points, bands at 62 k-points): 4.0 min on 32 vCPUs (AMD EPYC).", "Together these used 5.8 vCPU-hours."]}}